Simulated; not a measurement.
{"formula": "Tl2OsBr4Cl2", "space_group": "C2/m", "property": "altermagnetism and spin splitting", "method": {"name": "r²SCAN+rVV10", "program": "dft", "known_error": "Its classing of a given order agreed with a second analysis for all 137 antiferromagnets in our tests, so it is as sure as the calculated order and structure."}, "notes": ["The values leave out spin–orbit coupling.", "The remaining notes are on the crystal's structure and ground state.", "Without a U, the gap in r²SCAN+rVV10 of a compound with moments on an open d shell can be several times too narrow.", "The magnetic orders were compared without spin–orbit coupling, which is strong on Os, and can change which is lowest.", "r²SCAN+rVV10 can choose the wrong magnetic order, or give one to a crystal that really has none."], "structure": {"cell": {"a": 11.744, "b": 7.341, "c": 7.486, "beta": 128.86}, "sites": [["Tl", "4i", 0.249, 0, 0.7264], ["Os", "2a", 0, 0, 0], ["Br", "8j", 0.0225, 0.2401, 0.7864], ["Cl", "4i", 0.2495, 0, 0.2821]], "relaxed_in": "r²SCAN+rVV10", "starting_structure": "a calculated one from the Alexandria database"}, "values": {"is_altermagnet": false, "largest_spin_moment_within_a_sphere_μB": 1.13}, "ground_state": {"method": "r²SCAN+rVV10", "program": "dft", "energy_above_hull_meV_per_atom": 0, "magnetic_order": "antiferromagnetic"}, "notes_on_the_results": {"notes": ["In the calculated order, spins are opposed in all of the Os–Os pairs at 6.92 Å and in all at 6.99 Å. The real crystal's pattern can be another.", "It isn't an altermagnet, since a translation takes one spin's atoms to the other's, which makes the two spins' bands the same at every k-point. None of the orders that were searched is one."]}}